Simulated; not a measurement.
{"formula": "C15H22O3", "space_group": "P1", "property": "band gap under pressure", "method": {"name": "r²SCAN+rVV10, from cells of slightly less and more volume with the shape and atoms relaxed, at 0 K", "program": "dft", "known_error": "In our tests of r²SCAN on nine mostly stiff crystals without moments, the gap's dE/d ln V was on average 1.0 eV from the measured one and its dE/dP 7 meV per GPa, though a soft crystal's error per GPa can be many times that."}, "notes": ["Its molecules, chains or layers are only weakly bound to one another, so the modulus, and any slope per GPa, is rough.", "The remaining notes are on the crystal's structure and ground state.", "In a crystal of molecules, the gap in r²SCAN+rVV10 was typically 35 to 45% narrower than by G₀W₀ in our tests."], "structure": {"cell": {"a": 6.005, "b": 6.628, "c": 8.562, "alpha": 105.57, "beta": 90.78, "gamma": 90.38}, "sites": [["C", "1a", 0, 0, 0], ["C", "1a", 0.0178, 0.6292, 0.3758], ["C", "1a", 0.06, 0.337, 0.5766], ["C", "1a", 0.1662, 0.4672, 0.7333], ["C", "1a", 0.1951, 0.4644, 0.343], ["C", "1a", 0.2165, 0.3215, 0.4379], ["C", "1a", 0.3421, 0.4517, 0.2149], ["C", "1a", 0.3869, 0.1718, 0.4095], ["C", "1a", 0.431, 0.0256, 0.5136], ["C", "1a", 0.5042, 0.2984, 0.1814], ["C", "1a", 0.5262, 0.1625, 0.2791], ["C", "1a", 0.6083, 0.8713, 0.9265], ["C", "1a", 0.672, 0.2513, 0.0484], ["C", "1a", 0.7152, 0.0154, 0.2216], ["C", "1a", 0.7569, 0.0306, 0.0471], ["H", "1a", 0.0248, 0.0169, 0.8776], ["H", "1a", 0.016, 0.7166, 0.5037], ["H", "1a", 0.0205, 0.1818, 0.591], ["H", "1a", 0.046, 0.7409, 0.3051], ["H", "1a", 0.057, 0.8454, 0.0038], ["H", "1a", 0.1054, 0.1158, 0.0838], ["H", "1a", 0.1147, 0.5081, 0.9645], ["H", "1a", 0.198, 0.6278, 0.7256], ["H", "1a", 0.3065, 0.0334, 0.6064], ["H", "1a", 0.3276, 0.4019, 0.7535], ["H", "1a", 0.4517, 0.5955, 0.0565], ["H", "1a", 0.4388, 0.8629, 0.4403], ["H", "1a", 0.4334, 0.9107, 0.951], ["H", "1a", 0.5928, 0.0626, 0.5758], ["H", "1a", 0.6041, 0.2563, 0.93], ["H", "1a", 0.6429, 0.8807, 0.803], ["H", "1a", 0.6799, 0.8548, 0.2251], ["H", "1a", 0.7796, 0.6044, 0.9029], ["H", "1a", 0.8102, 0.3644, 0.0753], ["H", "1a", 0.8646, 0.0669, 0.2975], ["H", "1a", 0.8507, 0.5613, 0.3453], ["H", "1a", 0.9014, 0.406, 0.5551], ["O", "1a", 0.023, 0.468, 0.8651], ["O", "1a", 0.316, 0.5881, 0.1206], ["O", "1a", 0.6307, 0.6612, 0.9353]], "relaxed_in": "r²SCAN+rVV10", "starting_structure": "a measured one from the Crystallography Open Database"}, "values": {"gap_slope_with_pressure_meV_per_GPa": -121, "gap_slope_with_log_volume_eV": 1.42, "least_direct_gap_slope_with_log_volume_eV": 1.49, "hydrostatic_bulk_modulus_GPa": 11.7}, "ground_state": {"method": "r²SCAN+rVV10", "program": "dft", "energy_above_hull_meV_per_atom": 113, "band_gap_eV": 4.07, "magnetic_order": "none"}, "notes_on_the_results": {"notes": ["With 2% less and more volume (steps of 0.02 in ln V), and the shape and atoms relaxed, the pressure changes by +0.25 and −0.22 GPa, which is a bulk modulus of 11.7 GPa. Each 1% of volume changes a by 0.33%, b by 0.38% and c by 0.24%, and the angles too.", "The r²SCAN+rVV10 gap changes by −29 meV when squeezed and by +28 meV when stretched, so dE/d ln V is 1.42 eV and dE/dP is −120.7 meV per GPa.", "The least direct gap changes by −30 meV when squeezed and by +30 meV when stretched, so its dE/d ln V is 1.49 eV and its dE/dP is −127.2 meV per GPa.", "The remaining notes are on the crystal's structure and ground state.", "Its volume ends 5% smaller than in the measured structure from which it began. The calculation leaves out thermal and zero-point expansion."]}, "run_times": {"this_property": ["r²SCAN+rVV10 relaxation in a fixed cell, 11 runs (40 atoms, 120 k-points): from 34 s (1 step) to 2.1 min (8 steps) on 16 vCPUs (Intel Xeon), summing to 14 min.", "r²SCAN+rVV10 single point with band energies, 3 runs (40 atoms, bands at 84 k-points): from 16 s to 27 s (both of those: 36 k-points) on 16 vCPUs, summing to 63 s.", "Together these used 4.0 vCPU-hours."]}}